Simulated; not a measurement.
{"material": "amorphous SiO₂/largely crystalline HfO₂ with an oxide layer of 50% Tb and 50% Zr", "family": "dipole layers between amorphous silica and largely crystalline hafnia", "design": {"dopant": "Zr", "codopant": "Tb", "share": 50}, "added_cations_1e14_per_cm2": {"Tb": 3.63, "Zr": 3.63}, "method": "Learned potentials made this structure. NEP89 quenched the two films, and PET-MAD relaxed them, and then, with every mass set to 25 u, melted the middle of the stack at 5000 K, held it at 3200 K for 4.5 ps, cooled it to 1400 K in 9 ps and then to 100 K, and relaxed it. r²SCAN in our DFT code at 500 eV (PAW, Γ point, dipole correction) then relaxed it for up to 12 steps, towards 0.12 eV/Å. Atoms tagged 0 stayed where the potentials put them, and those tagged 2 moved as one body. The undoped stacks' and crystalline oxides' values were calculated beforehand in our DFT code, with the same PAW files. A threshold shift is the vacuum step of a blank, which is the same stack with a layer of HfO₂, less this stack's. The learned potential is poor for open 4f shells, so it melted Y in place of Tb, and only the DFT relaxation tells the two apart. There Tb is trivalent, with its 4f electrons held in the core, so their levels are left out of the gap.", "check_against_measurements": "This method missed its check: for six elements, differences between mean shifts were 0.32 V off, where 0.25 was allowed and predicting no change gives 0.44. That supports a large change's direction, and not its size. The other quantities are unchecked. No measured shift was compared for Tb. No measured shift was compared for Zr.", "limits": "There is no silicon channel, gate metal or fixed charge, and the layer was put at the interface by hand. The potentials have no explicit long-range electrostatics. PET-MAD's energies favour large dipoles more than r²SCAN's do, so it probably exaggerates differences between layers. The slab's free faces can set its gap. The melt's height is fixed by an assumed volume for each oxide, which the added thickness mostly repeats.", "note": "This is one small glass. Its step scatters from glass to glass by 0.6 to 1.2 V, depending on the layer, so only the mean of many is a prediction. A state's shares are as our DFT code divides it among the atoms, and another division would give other shares.", "caution": "Some of these results are doubtful; see the notes after them.", "zero_of_the_shifts": "The blank only adds HfO₂ to HfO₂, which should shift nothing, yet its vacuum step lies 0.26 ± 0.05 V from that of the stack with no layer, for an unknown cause. So the zero of these shifts is unsure by about that much, and those from the blank were mostly more negative than the measured ones.", "threshold_shift_of_all_cells_V": {"mean": -0.348, "standard_error": 0.06, "cells": 125, "mean_from_the_stack_with_no_layer": -0.085}, "r2SCAN": {"vacuum_step_hafnia_less_silica_eV": -0.994, "slab_gap_eV": 4.074, "highest_filled_state_shares": {"O": 0.95, "Si": 0.0, "Hf": 0.05, "Tb": 0.0, "Zr": 0.0}, "lowest_empty_state_shares": {"O": 0.42, "Si": 0.0, "Hf": 0.49, "Tb": 0.01, "Zr": 0.08}, "threshold_shift_V": -0.868, "largest_force_left_eV_per_angstrom": 0.064, "dopants": {"Tb": {"effective_coordination_number": 5.39, "oxygen_bond_angstrom": 2.264, "share_of_its_oxygens_on_Si": 0.5, "share_of_its_oxygens_on_Hf": 0.39}, "Zr": {"effective_coordination_number": 4.88, "oxygen_bond_angstrom": 2.072, "share_of_its_oxygens_on_Si": 0.39, "share_of_its_oxygens_on_Hf": 0.44}}, "Si_O_Si_bridges": 42, "oxygens_on_one_Si": 12, "O_O_bonds": 0}, "structure_from_the_learned_potentials": {"cell_angstrom": [10.5, 10.5, 29.0], "elements": "O O O O Si O Si O O O O O Si O O Si Si Si O Si Si O O O Si O Si O O Si O O O Si O O O O O Si Si O O Si O O O O O Si Si O O O O O O Si Si O Si O O O Si Si O O Si O O Si O Hf Hf O O O O O O O O O O O O Hf O O Hf Hf O O O Hf Hf O O Hf O Hf Hf O Hf Hf Hf Hf O O Hf O Hf O O O O O O O O O O Hf O O O O Hf Hf Hf Hf O O O O Hf O Hf O O Hf O O Tb Zr O O Tb O O O O Tb O Zr Tb Zr O O Zr O O O O O", "tags": "0100111100100001010001101111000100100000111011001000101111110001101011012121122222111221122212221112111211211122221211112111212221121222222121111111111111111111111111", "positions_angstrom": [[7.958, 3.794, 7.537], [6.128, 8.496, 9.915], [5.118, 6.359, 5.237], [9.864, 5.05, 5.986], [2.939, 9.62, 9.484], [1.033, 2.812, 9.814], [3.915, 4.963, 10.183], [7.121, 9.968, 12.406], [9.252, 0.925, 7.688], [0.346, 1.408, 5.555], [4.492, 3.969, 11.386], [6.62, 9.999, 7.551], [1.799, 3.466, 8.499], [5.679, 4.941, 7.326], [5.818, 0.955, 5.378], [10.304, 7.249, 12.154], [1.825, 1.175, 6.233], [4.807, 7.176, 16.973], [1.164, 7.209, 6.444], [4.845, 2.131, 5.929], [5.746, 4.946, 5.693], [6.399, 3.576, 9.619], [6.169, 1.764, 11.509], [1.703, 10.051, 6.238], [1.0, 1.293, 10.458], [5.16, 6.004, 9.945], [6.394, 6.977, 10.456], [6.836, 4.163, 12.275], [5.318, 7.782, 7.567], [0.31, 5.913, 7.018], [3.46, 8.271, 5.892], [0.798, 1.368, 12.081], [8.858, 8.914, 8.717], [5.643, 9.071, 8.5], [3.089, 8.578, 10.713], [2.117, 8.838, 8.317], [7.311, 4.863, 5.228], [4.976, 3.59, 5.177], [1.847, 2.175, 7.521], [2.095, 8.552, 6.719], [9.156, 7.409, 9.274], [8.483, 8.534, 15.72], [7.838, 0.526, 9.997], [9.296, 1.217, 6.059], [9.778, 5.792, 12.489], [3.283, 4.004, 9.032], [4.357, 10.012, 8.818], [9.771, 6.56, 8.043], [7.814, 6.606, 9.733], [6.4, 3.652, 8.01], [5.002, 7.804, 5.967], [8.697, 2.614, 5.483], [10.146, 7.566, 10.559], [8.28, 0.032, 5.509], [9.673, 8.384, 13.133], [8.698, 1.56, 12.353], [2.709, 5.913, 10.702], [9.03, 0.017, 9.022], [7.456, 0.759, 11.57], [1.445, 7.354, 12.468], [6.719, 10.214, 5.914], [3.318, 1.574, 5.655], [5.481, 2.404, 7.439], [10.368, 0.305, 9.885], [10.114, 1.462, 13.193], [8.514, 4.124, 6.04], [2.367, 0.507, 10.078], [6.064, 8.851, 5.289], [6.018, 3.323, 11.176], [6.51, 6.952, 12.06], [1.253, 4.799, 7.75], [2.84, 7.268, 11.585], [6.294, 2.42, 22.0], [7.764, 9.359, 19.993], [7.759, 2.418, 23.392], [9.46, 5.964, 17.703], [8.896, 9.419, 18.397], [1.041, 5.921, 22.003], [1.042, 9.425, 21.999], [1.044, 2.424, 22.009], [9.017, 9.434, 21.802], [3.805, 7.674, 23.758], [7.607, 7.16, 19.728], [4.378, 6.079, 18.148], [0.702, 9.62, 17.091], [6.611, 4.166, 23.822], [3.768, 9.435, 21.803], [0.445, 9.372, 19.079], [7.834, 1.271, 16.392], [3.804, 4.172, 23.769], [5.181, 7.669, 22.293], [7.764, 5.917, 23.391], [2.983, 4.936, 14.229], [1.366, 7.673, 23.811], [9.02, 2.421, 21.81], [5.175, 0.671, 22.292], [9.69, 2.33, 16.07], [6.721, 5.016, 17.456], [1.688, 5.44, 18.887], [10.425, 0.674, 22.294], [4.889, 0.687, 20.239], [6.181, 5.734, 19.358], [4.237, 9.505, 19.328], [6.617, 7.668, 23.818], [3.07, 6.485, 19.762], [7.279, 9.806, 16.858], [7.764, 9.422, 23.388], [4.432, 2.408, 19.273], [0.15, 0.448, 20.115], [6.593, 2.477, 18.661], [2.514, 5.921, 23.388], [6.291, 9.42, 22.003], [2.512, 2.422, 23.397], [9.051, 4.172, 23.766], [2.47, 2.671, 19.252], [1.36, 0.67, 23.821], [5.499, 3.678, 15.016], [4.54, 2.972, 17.328], [4.962, 7.519, 20.152], [10.208, 4.118, 20.159], [9.051, 0.67, 23.767], [0.602, 7.001, 15.196], [4.93, 4.295, 20.134], [9.307, 5.972, 19.674], [6.608, 0.671, 23.817], [2.388, 8.357, 19.549], [3.802, 0.674, 23.765], [1.363, 4.174, 23.823], [10.429, 7.673, 22.29], [8.33, 2.549, 19.742], [6.507, 3.112, 16.681], [10.428, 4.17, 22.297], [7.722, 4.547, 19.891], [9.018, 5.923, 21.806], [9.056, 7.674, 23.759], [3.771, 5.918, 21.806], [2.513, 9.425, 23.387], [3.769, 2.426, 21.811], [5.176, 4.167, 22.297], [7.759, 0.749, 20.292], [6.292, 5.916, 22.006], [0.965, 3.59, 18.581], [10.29, 7.711, 20.147], [9.597, 2.529, 18.148], [5.254, 5.355, 13.598], [2.456, 6.836, 14.47], [5.674, 9.908, 15.704], [6.421, 7.488, 17.032], [8.602, 4.409, 13.486], [3.171, 1.238, 15.094], [7.41, 6.089, 14.484], [10.129, 2.87, 14.026], [1.036, 3.166, 16.566], [7.525, 8.281, 13.543], [6.238, 9.582, 18.635], [7.992, 6.27, 16.424], [3.211, 3.241, 15.608], [0.24, 8.97, 15.288], [3.854, 7.099, 12.82], [8.436, 3.878, 15.795], [3.671, 10.174, 16.057], [3.616, 0.391, 18.014], [4.374, 6.744, 15.488], [3.99, 8.472, 17.441], [10.174, 0.472, 14.511], [2.343, 8.935, 14.961]]}, "structure_after_r2SCAN": {"cell_angstrom": [10.5, 10.5, 29.0], "elements": "O O O O Si O Si O O O O O Si O O Si Si Si O Si Si O O O Si O Si O O Si O O O Si O O O O O Si Si O O Si O O O O O Si Si O O O O O O Si Si O Si O O O Si Si O O Si O O Si O Hf Hf O O O O O O O O O O O O Hf O O Hf Hf O O O Hf Hf O O Hf O Hf Hf O Hf Hf Hf Hf O O Hf O Hf O O O O O O O O O O Hf O O O O Hf Hf Hf Hf O O O O Hf O Hf O O Hf O O Tb Zr O O Tb O O O O Tb O Zr Tb Zr O O Zr O O O O O", "tags": "0100111100100001010001101111000100100000111011001000101111110001101011012121122222111221122212221112111211211122221211112111212221121222222121111111111111111111111111", "positions_angstrom": [[7.958, 3.794, 7.537], [6.12, 8.504, 9.912], [5.118, 6.359, 5.237], [9.864, 5.05, 5.986], [2.936, 9.636, 9.47], [1.01, 2.824, 9.799], [3.894, 4.977, 10.132], [7.179, 9.975, 12.316], [9.252, 0.925, 7.688], [0.346, 1.408, 5.555], [4.45, 3.971, 11.336], [6.62, 9.999, 7.551], [1.799, 3.466, 8.499], [5.679, 4.941, 7.326], [5.818, 0.955, 5.378], [10.256, 7.205, 12.114], [1.825, 1.175, 6.233], [4.862, 7.081, 16.76], [1.164, 7.209, 6.444], [4.845, 2.131, 5.929], [5.746, 4.946, 5.693], [6.385, 3.56, 9.597], [6.12, 1.743, 11.48], [1.703, 10.051, 6.238], [1.002, 1.289, 10.402], [5.148, 6.004, 9.907], [6.377, 6.978, 10.431], [6.821, 4.166, 12.152], [5.318, 7.782, 7.567], [0.31, 5.913, 7.018], [3.46, 8.271, 5.892], [0.813, 1.311, 12.019], [8.858, 8.914, 8.717], [5.643, 9.071, 8.5], [3.039, 8.615, 10.714], [2.117, 8.838, 8.317], [7.311, 4.863, 5.228], [4.976, 3.59, 5.177], [1.847, 2.175, 7.521], [2.095, 8.552, 6.719], [9.136, 7.405, 9.259], [8.557, 8.409, 15.636], [7.83, 0.573, 9.939], [9.296, 1.217, 6.059], [9.817, 5.712, 12.38], [3.292, 3.985, 8.994], [4.357, 10.012, 8.818], [9.771, 6.56, 8.043], [7.789, 6.604, 9.698], [6.4, 3.652, 8.01], [5.002, 7.804, 5.967], [8.697, 2.614, 5.483], [10.127, 7.566, 10.53], [8.28, 0.032, 5.509], [9.596, 8.308, 13.099], [8.687, 1.626, 12.268], [2.663, 5.935, 10.572], [9.028, 0.013, 9.008], [7.446, 0.788, 11.509], [1.401, 7.328, 12.408], [6.719, 10.214, 5.914], [3.318, 1.574, 5.655], [5.481, 2.404, 7.439], [10.376, 0.283, 9.855], [10.112, 1.443, 13.092], [8.514, 4.124, 6.04], [2.38, 0.55, 10.002], [6.064, 8.851, 5.289], [5.964, 3.297, 11.128], [6.47, 6.961, 12.028], [1.253, 4.799, 7.75], [2.779, 7.258, 11.506], [6.279, 2.387, 21.756], [7.726, 9.326, 19.802], [7.744, 2.385, 23.149], [9.522, 5.81, 17.507], [8.881, 9.388, 18.223], [1.026, 5.888, 21.759], [1.027, 9.392, 21.756], [1.029, 2.391, 21.766], [9.002, 9.401, 21.558], [3.79, 7.641, 23.515], [7.632, 7.12, 19.488], [4.376, 6.007, 17.916], [0.642, 9.605, 16.887], [6.596, 4.133, 23.578], [3.753, 9.402, 21.56], [0.437, 9.341, 18.865], [7.814, 1.168, 16.212], [3.789, 4.139, 23.526], [5.166, 7.636, 22.05], [7.749, 5.884, 23.148], [2.968, 4.847, 14.111], [1.352, 7.64, 23.568], [9.005, 2.388, 21.567], [5.16, 0.638, 22.048], [9.695, 2.22, 15.912], [6.743, 4.931, 17.249], [1.748, 5.34, 18.653], [10.41, 0.64, 22.051], [4.83, 0.647, 19.972], [6.198, 5.715, 19.122], [4.227, 9.487, 19.002], [6.602, 7.635, 23.574], [3.076, 6.449, 19.518], [7.351, 9.71, 16.688], [7.749, 9.389, 23.145], [4.447, 2.41, 19.056], [0.136, 0.429, 19.878], [6.584, 2.422, 18.451], [2.499, 5.888, 23.145], [6.276, 9.387, 21.76], [2.497, 2.389, 23.153], [9.036, 4.139, 23.522], [2.47, 2.544, 18.994], [1.345, 0.638, 23.577], [5.521, 3.56, 14.799], [4.539, 2.974, 17.119], [4.954, 7.492, 19.896], [10.222, 4.073, 19.931], [9.036, 0.637, 23.523], [0.619, 6.917, 15.106], [4.92, 4.28, 19.901], [9.318, 5.915, 19.459], [6.593, 0.638, 23.574], [2.393, 8.328, 19.25], [3.787, 0.64, 23.522], [1.348, 4.142, 23.58], [10.414, 7.64, 22.046], [8.313, 2.506, 19.526], [6.511, 3.051, 16.474], [10.413, 4.137, 22.054], [7.713, 4.503, 19.675], [9.003, 5.89, 21.562], [9.041, 7.642, 23.515], [3.756, 5.885, 21.562], [2.498, 9.392, 23.143], [3.754, 2.392, 21.568], [5.161, 4.134, 22.053], [7.72, 0.713, 20.091], [6.277, 5.883, 21.763], [0.976, 3.503, 18.366], [10.308, 7.657, 19.906], [9.592, 2.458, 17.952], [5.268, 5.318, 13.481], [2.455, 6.728, 14.365], [5.877, 9.592, 15.302], [6.468, 7.365, 16.91], [8.61, 4.315, 13.339], [3.416, 1.101, 14.719], [7.435, 6.008, 14.345], [10.207, 2.84, 13.913], [1.059, 3.0, 16.38], [7.356, 8.324, 13.572], [6.244, 9.538, 18.401], [8.049, 6.166, 16.249], [3.207, 3.074, 15.393], [0.239, 8.883, 15.107], [3.812, 7.02, 12.703], [8.441, 3.773, 15.624], [3.842, 10.019, 15.678], [3.73, 0.316, 17.59], [4.453, 6.668, 15.265], [4.048, 8.396, 17.158], [10.126, 0.428, 14.385], [2.349, 8.861, 14.773]]}, "notes_on_the_results": {"known_limit": "Where our DFT code holds a lanthanide's 4f shell in the core, it uses pslibrary's PAW files with an added f projector. That projector was set by agreement with VASP, so a repeat in VASP isn't wholly independent. "}, "run_times": ["melt and quench of 2 cells with the learned potential PET-MAD, 64 runs (166 atoms): 2,493 to 5,575 s each on 4 vCPUs (AMD EPYC, Intel Xeon).", "r²SCAN relaxation in our DFT code, 127 runs (166 atoms): 112 to 939 s each on 16 vCPUs (AMD EPYC, Intel Xeon).", "HSE06 single point in our DFT code, 4 runs (166 atoms): 434 to 899 s each on 16 vCPUs (AMD EPYC, Intel Xeon)."]}